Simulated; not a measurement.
{"formula": "CdZn3Se4", "space_group": "P-4m2", "property": "Pockels effect", "method": {"name": "r²SCAN perturbation theory for χ⁽²⁾, the Raman tensors and the Born charges, and r²SCAN+rVV10 finite displacements for the vibrations at Γ, in a clamped cell at 0 K and at low optical frequency", "program": "The DFT code, with our own scripts for combining those by Veithen, Gonze and Ghosez's formula", "known_error": "In our tests on ten bulk crystals with gaps over 1.5 eV in r²SCAN, a main entry was typically 16% from the measured one and 0.6 to 1.3 times it, but three or four times off against films of AlN and GaN, and other entries were rougher."}, "notes": ["r is in Voigt's notation, with x, y and z along a, b and c. Symmetry gives the entries that aren't listed, and all change sign in the inverted crystal.", "Each largest value is over all polarisations of the light and directions of the field. The field's sense, which isn't given, is the one that makes r positive, and its parts' signs follow that.", "A field E changes the refractive index n by −n³rE/2.", "The remaining notes are on the crystal's structure and ground state.", "The gap in r²SCAN+rVV10 is typically 20 to 30% too narrow, by our tests."], "structure": {"cell": {"a": 4.051, "c": 11.604}, "sites": [["Cd", "1a", 0, 0, 0], ["Zn", "1d", 0, 0, 0.5], ["Zn", "2f", 0.5, 0.5, 0.2616], ["Se", "2g", 0, 0.5, 0.1432], ["Se", "2g", 0, 0.5, 0.6192]], "relaxed_in": "r²SCAN+rVV10", "starting_structure": "a calculated one from the Alexandria database"}, "values": {"largest_r_pm_per_V": 3.19, "largest_n3r_pm_per_V": 52.3, "largest_n3r_over_the_permittivity_along_the_field_pm_per_V": 5.46, "of_the_largest_r": {"light_polarised": "at θ = 53° from z and φ = 0° from x", "field": "at θ = 59° from z and φ = 0° from x", "electrons_part_pm_per_V": 2.7, "ions_part_pm_per_V": 0.49, "clamped_permittivity_along_the_field": 9.58, "vibrations_that_give_most": [{"frequency_cm-1": 43, "part_pm_per_V": 0.18, "kinetic_energy": "45% on Cd, 36% on Se and 20% on Zn"}, {"frequency_cm-1": 205, "part_pm_per_V": 0.17, "kinetic_energy": "52% on Zn and 48% on Se"}, {"frequency_cm-1": 179, "part_pm_per_V": 0.08, "kinetic_energy": "67% on Se and 31% on Cd"}]}, "r_pm_per_V": {"r51": 2.84, "r13": 2.58}, "electrons_parts_pm_per_V": {"r51": 2.34, "r13": 2.35}, "ions_parts_pm_per_V": {"r51": 0.5, "r13": 0.22}, "refractive_indices_for_light_polarised": {"across c": 2.537, "along c": 2.547}}, "ground_state": {"method": "r²SCAN+rVV10", "program": "dft", "energy_above_hull_meV_per_atom": 10, "magnetic_order": "none"}, "notes_on_the_results": {"notes": ["The electrons' response keeps r²SCAN's own gap, which is about 1.6 eV on its k-mesh, though a mesh can miss the band edges. The cell is clamped, as above its acoustic resonances, so the part that a piezoelectric strain adds is left out.", "The product n³r is largest for about the same light and field as r.", "The ratio of n³r to the clamped permittivity along the field is largest for about the same light and field as r."]}, "run_times": {"this_property": ["r²SCAN DFPT Raman tensors and χ⁽²⁾ with their ground state (8 atoms, 72 k-points, 576-point k-mesh for the density and further k-points of its own for the field's response): 3.8 min on 16 vCPUs (AMD EPYC).", "r²SCAN+rVV10 finite-difference Γ-point phonons with their ground state (8 atoms, 100 k-points): 45 s on 16 vCPUs (AMD EPYC).", "r²SCAN DFPT permittivity and Born charges with their ground state (8 atoms, 100 k-points, 324-point k-mesh for the density and further k-points of its own for the field's response): 48 s on 16 vCPUs (AMD EPYC).", "Together these used 85 vCPU-minutes."]}}